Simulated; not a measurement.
{"formula": "Mg2B2O5", "space_group": "P-1", "property": "point defect", "of": {"defect": "Pm on Mg's site", "site": ["Mg", "2i", 0.2313, 0.2098, 0.3543]}, "method": {"name": "HSE06 supercell at one k-point, with the atoms held where r²SCAN left them after a search in PBEsol, and corrected for its size, with the 4f electrons of Pm held in the core, as many as Pm³⁺ has", "program": "VASP 6.6.1, with our DFT code for the band gap and the permittivities, and pydefect 0.10.1 for the correction", "known_error": "This sort of defect wasn't checked systematically, but donors' levels deeper than 0.1 eV were 0.3 eV from measured ones on average, and anion vacancies' 0.5 eV; any level at which the 4f shell of Pm gains or loses an electron is missing, and so is any charge that needs one."}, "notes": ["The 4f electrons of Pm are held in the core, so any band edge, level or trapping that they would bring is left out.", "This Pm has its usual valence at a charge of +1, so at −1 and −3 the last electrons may be trapped on the host's atoms beside it. Only the nearest neighbours are listed, so longer bonds may be left out.", "The remaining notes are on the crystal's structure and ground state.", "The gap in r²SCAN is typically 20 to 30% too narrow, by our tests."], "caution": "Some of these results are doubtful; see the notes after them.", "values": {"host_band_gap_eV": 7.17, "stable_charges": [1, -1, -3], "further_charges_may_be_stable": true, "transition_levels": [{"charges": "+1/-1", "above_valence_band_eV": 5.45, "below_conduction_band_eV": 1.72}, {"charges": "-1/-3", "above_valence_band_eV": 6.43, "below_conduction_band_eV": 0.75}]}, "structure": {"cell": {"a": 3.111, "b": 6.162, "c": 9.202, "alpha": 104.43, "beta": 90.26, "gamma": 92.08}, "sites": [["Mg", "2i", 0.2313, 0.2098, 0.3543], ["Mg", "2i", 0.2657, 0.6271, 0.8973], ["B", "2i", 0.1644, 0.1205, 0.8308], ["B", "2i", 0.1995, 0.6817, 0.3569], ["O", "2i", 0.0632, 0.8618, 0.3001], ["O", "2i", 0.2357, 0.3042, 0.9466], ["O", "2i", 0.2416, 0.4775, 0.2583], ["O", "2i", 0.2708, 0.7249, 0.5053], ["O", "2i", 0.2771, 0.9069, 0.8197]], "relaxed_in": "r²SCAN", "starting_structure": "a measured one from the Crystallography Open Database"}, "ground_state": {"method": "r²SCAN", "program": "our DFT code", "energy_above_hull_meV_per_atom": 0, "magnetic_order": "none"}, "notes_on_the_results": {"notes": ["Charges from +1 to −3 were calculated, in a supercell of 108 atoms whose images lie 10.3 Å apart. There, at one mean-value k-point, away from Γ, VASP relaxed 20 defect structures with PBEsol, and then, with r²SCAN, the best at each charge that the defect held. A relaxation stops, often at its first step in the second functional, once it is predicted to gain under 4 meV more in the first or 8 meV in the second, and that gain is counted. One that runs out of steps may have up to 50 meV left. The size correction (after Kumagai and Oba) uses a static permittivity of 6.2 to 7.3 by axis. Of two sites it is on the one that is lowest at a charge of +1, by 0.84 eV in PBEsol. Its other charges were started only there, and on another site its levels may differ.", "VASP then ran HSE06 on five of the defect's structures and on the perfect cell, with the atoms held. Those are the states that were stable in r²SCAN or might become so, and the hybrid hasn't tested any other charge. The valence-band top is the perfect cell's highest level, moved by r²SCAN's step from its k-point to the true top, and the gap of 7.2 eV is HSE06's by our DFT code.", "As the Fermi level rises through the gap, the defect's charge goes from +1 to −1, then −3. (+1/−1) lies 5.45 eV above the valence-band top and 1.72 eV below the conduction-band bottom. It takes more than one electron at once, but there the charge 0 lies 0.09 eV higher, so near that a negative U isn't shown. (−1/−3) lies 6.43 eV above the valence-band top and 0.75 eV below the conduction-band bottom. It takes more than one electron at once (negative U), and there the charge −2 lies 0.27 eV higher.", "Counting from the valence-band top, the study from r²SCAN's energies, in the same gap, has (+1/0) at 5.48 eV; (0/−1) at 5.49 eV; (−1/−3) at 6.43 eV.", "At a charge of +1, it has 6 O at 2.21 to 2.46 Å, where Mg had 6 O at 1.98 to 2.22 Å, and lies 0.3 Å off the site. At a charge of −1, it has 6 O at 2.19 to 2.59 Å and 2 B at 2.59 to 2.63 Å, where Mg had 6 O at 1.98 to 2.22 Å, and lies 0.3 Å off the site. At a charge of −3, it has 6 O at 2.20 to 2.60 Å and 2 B at 2.60 to 2.64 Å, where Mg had 6 O at 1.98 to 2.22 Å, and lies 0.4 Å off the site, and 2 B atoms have moved 0.6 to 0.7 Å off their sites.", "In the study in r²SCAN, the last electron at a charge of −3 is bound hardly more deeply, if at all, than one that traps itself in the perfect crystal, which gains 1.06 eV with its self-interaction avoided. So it may belong or pass to the host, and that charge may not be stable. HSE06 often makes so wide a gap too narrow, by a few tenths of an eV or, in the widest, by over 2 eV, so levels may lie further from one edge or both than is given, and one just inside the true gap may be missed."]}, "run_times": {"this_property": ["Our DFT code, r²SCAN single point (18 atoms, 60 k-points): 12 s on 4 vCPUs (AMD EPYC).", "Our DFT code, HSE06 single point with band energies (18 atoms, 30 k-points, bands at 1 k-point): 47 s on 16 vCPUs (AMD EPYC).", "Our DFT code, r²SCAN single point with band energies (18 atoms, 120 k-points, bands at 4 k-points): 9 s on 16 vCPUs (AMD EPYC).", "Our DFT code, r²SCAN DFPT Γ-point phonons, permittivity and Born charges with their ground state (18 atoms, 60 k-points, further k-points of its own for the field's response): 32 s on 16 vCPUs (AMD EPYC).", "pydefect, finite-size charge corrections, 25 runs: 2 to 5 s each on 4 vCPUs (AMD EPYC), summing to 78 s.", "Its runs, timed or not, include those on the perfect crystal, and the semilocal search for the defect's structures."]}}